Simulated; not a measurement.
{"formula": "Pt2AgSn", "space_group": "P4/mmm", "property": "relaxed structure and formation energy", "method": {"name": "r²SCAN", "program": "our DFT code", "known_error": "On alloys and other crystals with few anions or none in our tests, it missed measured formation enthalpies by 0.05 eV per atom and volumes by 1.5% on average. Its competing phases and elements may have used any of our builds. Put on one zero, their energies agreed within 0.13 meV per atom in nine of ten, but about one magnetic run in fifty ended in another state."}, "notes": ["A learned potential took the relaxation's first steps, and DFT finished it. No distortion of lower symmetry was looked for, except any that an order of spins or orbitals brings, so the crystal may be unstable against one.", "The values with spin–orbit coupling rest on a further run, with no atom moved. All the others leave it out. In our tests on six compounds, our DFT code and VASP differed by 0.01 eV per atom on average in the coupling's effect on the formation energy.", "The hull is built from a list of measured and predicted phases of these elements, in the same method. Most of those were relaxed by a learned potential and then loosely by DFT, which in a few left the potential's cell as it was.", "In our tests the cohesive energies of 22 transition metals missed by 0.4 eV per atom on average, and a compound carries its elements' errors in proportion.", "The states at the Fermi level are averaged over about 0.1 eV.", "The formation energy is relative to fcc Pt, fcc Ag and grey Sn.", "Our list of phases has no other structure of this formula, so none was compared.", "r²SCAN puts grey tin, the reference for Sn, about 0.1 eV per atom too far below white tin, the metal (against the real difference in Mehl et al., arXiv:2010.07168). So a metal's formation energy can be about 0.1 eV too high for each Sn atom, as our fit to measured intermetallics also finds, with a wide scatter. That changes its energy above the hull only where elemental Sn is a competing phase."], "structure": {"cell": {"a": 4.132, "c": 3.951}, "sites": [["Pt", "2e", 0, 0.5, 0.5], ["Ag", "1a", 0, 0, 0], ["Sn", "1c", 0.5, 0.5, 0]], "relaxed_in": "r²SCAN", "before_relaxation": {"source": "a calculated one from the Alexandria database", "space_group": "P4/mmm", "cell": {"a": 4.167, "c": 3.989}, "sites": [["Pt", "2e", 0, 0.5, 0.5], ["Ag", "1a", 0, 0, 0], ["Sn", "1c", 0.5, 0.5, 0]]}}, "values": {"formation_energy_eV_per_atom": -0.25, "energy_above_hull_meV_per_atom": 100, "cohesive_energy_eV_per_atom": 4.62, "band_gap_eV": 0.0, "states_at_fermi_level_per_eV_per_atom": 0.31, "unenhanced_sommerfeld_coefficient_mJ_per_K2_per_mol_of_atoms": 0.74, "density_g_per_cm3": 15.18, "volume_Å3_per_atom": 16.86, "magnetic_order": "none", "formation_energy_with_spin_orbit_eV_per_atom": -0.213, "band_gap_with_spin_orbit_eV": 0.0, "states_at_fermi_level_with_spin_orbit_per_eV_per_atom": 0.33, "dimensions_of_bonding": 3, "is_polar": false, "nearest_neighbours_Å": {"Pt–Ag": 2.86, "Pt–Sn": 2.86}, "neighbours": {"Pt": "4 Ag at 2.86 Å, 4 Sn at 2.86 Å and 4 Pt at 2.92 Å [cuboctahedron]", "Ag": "8 Pt at 2.86 Å and 4 Sn at 2.92 Å [cuboctahedron]", "Sn": "8 Pt at 2.86 Å and 4 Ag at 2.92 Å [cuboctahedron]"}, "shortest_distances_of_other_pairs_Å": {"Ag–Ag": 3.95, "Sn–Sn": 3.95}, "lowest_mixture_of_other_formulas": [{"formula": "Pt3Sn", "space_group": "Pm-3m", "share_of_atoms": 0.429, "formation_energy_eV_per_atom": -0.393, "structure_is_from": "the Materials Project"}, {"formula": "PtAg7", "space_group": "Fm-3m", "share_of_atoms": 0.286, "formation_energy_eV_per_atom": -0.026, "structure_is_from": "Alexandria"}, {"formula": "PtSn", "space_group": "P6_3/mmc", "share_of_atoms": 0.286, "formation_energy_eV_per_atom": -0.607, "structure_is_from": "the Materials Project"}], "energy_above_that_mixture_meV_per_atom": 100}, "notes_on_the_results": {"notes": ["No lower state came from starting with parallel spins."]}, "run_times": {"relaxation_and_ground_state": ["The learned potential PET-MAD, first guess at the structure, which DFT may not use (4 atoms): 15 s on 4 vCPUs (AMD EPYC).", "Our DFT code, r²SCAN single point, 4 runs (4 atoms): from 5 s (128 k-points, spin-polarised) to 12 s (432 k-points, spin-polarised, light settings) on 4 vCPUs, summing to 34 s.", "Our DFT code, r²SCAN relaxation (4 atoms, 588 k-points, 6 steps): 14 s on 4 vCPUs (AMD EPYC).", "Our DFT code, r²SCAN relaxation (4 atoms, 3,168 k-points, 5 steps): 14 s on 16 vCPUs (Intel Xeon).", "Our DFT code, r²SCAN single point with band energies (4 atoms, 640 k-points, bands at 291 k-points): 15 s on 4 vCPUs (Intel Xeon).", "Our DFT code, r²SCAN single point with density of states (4 atoms, 2,000 k-points): 22 s on 4 vCPUs (Intel Xeon).", "Our DFT code, r²SCAN+SOC single point with density of states (4 atoms, 2,000 k-points): 19 s on 16 vCPUs (Intel Xeon).", "Together these used 15 vCPU-minutes."]}}